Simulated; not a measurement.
{"formula": "GdHBrCl", "space_group": "P-3m1", "property": "one free layer's structure and bands, and the energy to peel it off the crystal", "method": {"name": "r²SCAN+rVV10, with HSE06 for the gap that is marked so", "program": "dft", "known_error": "Layers with moments or a Hubbard U are all but untested against measurement, and in our tests of r²SCAN+rVV10 on others its exfoliation energies lay within the wide scatter of measurements for three crystals and 35% under the one measurement for a fourth, the gaps of 11 monolayers were on average a fifth narrower than tunnelling spectra give on a substrate (which itself narrows them), and the ionisation energies of three dichalcogenides were within 0.15 eV of the usual values on a substrate, so that with the narrow gaps their affinities came out 0.4 to 0.6 eV too large, while wide-gap BN's ionisation energy was 1.5 eV too small. Those tests were all without HSE06."}, "notes": ["The gap is called direct or indirect in the zone of the layer's magnetic cell.", "X lies along the layer's a, and Y along its b.", "The layer is polar, so its ionisation energies and affinities are for its lower face and then its upper one, by the heights in its structure.", "The layer's values leave out spin–orbit coupling.", "The free layer keeps the order of spins that it has within the crystal, and no other was tried.", "The shortest contact between the crystal's layers is Cl–Cl.", "The layer was relaxed with about 14 Å of vacuum between its images, keeping its symmetry, and wasn't tested for distortions or unstable vibrations. Its cell is converged to about 0.3% by its stress, with any steps made between relaxations in fixed cells.", "The space group and the ground state are the bulk crystal's, as are the sizes of the errors in the later notes, though their warnings about the method hold for the layer too.", "The remaining notes are on the crystal's structure and ground state.", "The gap of a halide in r²SCAN+rVV10 is typically 25 to 35% too narrow, by our tests.", "r²SCAN+rVV10 can choose the wrong magnetic order, or give one to a crystal that really has none."], "caution": "Some of these results are doubtful; see the notes after them.", "values": {"exfoliation_energy_meV_per_Å2": 13.4, "exfoliation_energy_meV_per_atom": 42, "layer_band_gap_eV": 3.71, "layer_gap_is_direct": null, "layer_least_direct_gap_eV": 3.72, "layer_least_direct_gap_at": "a point 0.6 of the way from Γ to Y", "layer_band_gap_hse06_eV": 5.24, "layer_ionisation_energy_eV": [7.36, 7.4], "layer_electron_affinity_eV": [3.64, 3.68], "layer_step_in_vacuum_level_eV": 0.04, "layer_magnetic_order": "antiferromagnetic", "layer_thickness_between_outermost_nuclei_Å": 3.68, "layer_strain_when_freed_percent": 0.0, "layer_spacing_in_the_crystal_Å": 6.72, "shortest_contact_between_layers_Å": 3.67}, "structure": {"free_layer": {"layer_group_in_its_standard_setting": "p3m1", "cell": {"a": 6.623, "b": 7.648, "gamma": 90.0}, "columns": ["element", "x", "y", "height_Å", "moment_within_its_sphere_μB"], "atoms": [["Gd", 0.3333, 0.0, 0.102, 6.84], ["Gd", 0.3333, 0.5, 0.102, -6.84], ["Gd", 0.8333, 0.25, 0.102, 6.84], ["Gd", 0.8333, 0.75, 0.102, -6.84], ["H", 0.1668, 0.25, 0.082, -0.01], ["H", 0.1668, 0.75, 0.082, 0.01], ["H", 0.6668, 0.0, 0.082, -0.01], ["H", 0.6668, 0.5, 0.082, 0.01], ["Br", 0.0, 0.0, -1.841, -0.01], ["Br", 0.0, 0.5, -1.841, 0.01], ["Br", 0.5, 0.25, -1.841, -0.01], ["Br", 0.5, 0.75, -1.841, 0.01], ["Cl", 0.0, 0.0, 1.841, -0.01], ["Cl", 0.0, 0.5, 1.841, 0.01], ["Cl", 0.5, 0.25, 1.841, -0.01], ["Cl", 0.5, 0.75, 1.841, 0.01]], "relaxed_in": "r²SCAN+rVV10"}, "bulk_crystal": {"cell": {"a": 3.824, "c": 13.444}, "sites": [["Gd", "2c", 0, 0, 0.2379], ["H", "2d", "1/3", "2/3", 0.2394], ["Br", "2d", "1/3", "2/3", 0.6178], ["Cl", "2d", "1/3", "2/3", 0.8911]], "relaxed_in": "r²SCAN+rVV10", "starting_structure": "a calculated one from the Open Quantum Materials Database"}}, "ground_state": {"method": "r²SCAN+rVV10", "program": "dft", "energy_above_hull_meV_per_atom": 0, "magnetic_order": "antiferromagnetic"}, "notes_on_the_results": {"notes": ["The layer's gap comes out indirect, with its valence top at a point 0.6 of the way from Γ to Y and its conduction bottom at Y, but by under 0.1 eV, too little for the method to settle.", "In HSE06, by the DFT code, at the same positions and without spin–orbit coupling or a dipole correction, the layer's gap is 5.24 eV. The crystal's gap in HSE06 is 4.89 eV.", "The cell given is the layer's magnetic one, with 4 times the area of its chemical cell."]}, "run_times": {"this_property": ["r²SCAN+rVV10 single point, 11 runs (spin-polarised): from 10 s (16 atoms, 12 k-points, cell with vacuum) to 35 s (32 atoms, 24 k-points) on 16 vCPUs, summing to 2.7 min.", "r²SCAN+rVV10 relaxation in a fixed cell, 3 runs (spin-polarised): from 13 s (32 atoms, 24 k-points, 2 steps) to 20 s (16 atoms, 12 k-points, cell with vacuum, 3 steps) on 16 vCPUs, summing to 50 s.", "r²SCAN+rVV10 single point with band energies, 3 runs (16 atoms, 12 k-points, spin-polarised, cell with vacuum): from 43 s (bands at 51 k-points) to 49 s (bands at 41 k-points) on 16 vCPUs (AMD EPYC), summing to 2.3 min.", "HSE06 single point with band energies (16 atoms, 9 k-points, bands at 4 k-points, spin-polarised, cell with vacuum): 51 s on 32 vCPUs (AMD EPYC).", "HSE06 single point (32 atoms, 8 k-points, spin-polarised): 30 s on 16 vCPUs (AMD EPYC).", "Together these used 2.1 vCPU-hours."]}}